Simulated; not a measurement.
{"formula": "Li", "space_group": "Fm-3m", "property": "plasma frequency and Fermi velocity", "method": {"name": "r²SCAN", "program": "The DFT code and BoltzTraP2 26.3.1", "known_error": "In our tests on 28 metals, its plasma frequencies missed the measured ones by 13% in the median and were mostly too high, most of all in the magnets Fe and FeSn, at 1.7 and 2.6 times the measured."}, "notes": ["BoltzTraP2 interpolated the bands from 286 irreducible k-points. The sums over the Fermi surface are at 300 K, without spin–orbit coupling. The plasma frequency is Drude's, unscreened. All electrons are taken to have one mean free path λ, which isn't calculated. Correlations that make electrons heavier are left out."], "values": {"plasma_frequency_eV": 6.89, "rms_fermi_velocity_1e5_m_per_s": 9.01, "resistivity_times_mean_free_path_1e-16_ohm_m2": 9.63}, "measured": ["Measured on Li (Im-3m): plasma energy 6.4 eV (Drude fit to optical data).", "Measured on Li (Im-3m): plasma energy 6.4 eV (by fitting optical data)."], "structure": {"cell": {"a": 4.379}, "sites": [["Li", "4a", 0, 0, 0]], "relaxed_in": "r²SCAN", "starting_structure": "a measured one from the Crystallography Open Database"}, "ground_state": {"method": "r²SCAN", "program": "dft", "energy_above_hull_meV_per_atom": 0, "magnetic_order": "none"}, "run_times": {"this_property": ["r²SCAN single point with band energies, 3 runs (1 atom, 13×13×13 k-mesh): from 4 s (bands at 320 k-points) to 5 s (bands at 286 k-points) on 4 vCPUs (AMD EPYC), summing to 14 s.", "BoltzTraP2, band interpolation and Boltzmann transport, 2 runs (1 atom, 1 band): 5 s (120 irreducible k-points) and 6 s (286 irreducible k-points) on 4 vCPUs (AMD EPYC).", "Together these used 1.7 vCPU-minutes."]}}